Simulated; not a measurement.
{"formula": "Ba4AgGa3", "space_group": "Pmm2", "property": "relaxed structure and formation energy", "method": {"name": "r²SCAN", "program": "dft", "known_error": "On alloys and other crystals with few anions or none in our tests, it missed measured formation enthalpies by 0.05 eV per atom and volumes by 1.5% on average. Its competing phases and elements may have used any of our builds. Put on one zero, their energies agreed within 0.13 meV per atom in nine of ten, but about one magnetic run in fifty ended in another state."}, "notes": ["A learned potential took the relaxation's first steps, and DFT finished it. No distortion of lower symmetry was looked for, except any that an order of spins or orbitals brings, so the crystal may be unstable against one.", "The hull is built from a list of measured and predicted phases of these elements, in the same method. Most of those were relaxed by a learned potential and then loosely by DFT, which in a few left the potential's cell as it was.", "In our tests the cohesive energies of 22 transition metals missed by 0.4 eV per atom on average, and a compound carries its elements' errors in proportion.", "The states at the Fermi level are averaged over about 0.1 eV.", "A label such as Ba1 counts that element's sites, in the structure's order.", "The formation energy is relative to bcc Ba, fcc Ag and α-Ga.", "Our list of phases has no other structure of this formula, so none was compared."], "caution": "Some of these results are doubtful; see the notes after them.", "structure": {"cell": {"a": 4.625, "b": 5.303, "c": 11.481}, "sites": [["Ba", "1a", 0, 0, 0], ["Ba", "1b", 0, 0.5, 0.4975], ["Ba", "1c", 0.5, 0, 0.2897], ["Ba", "1d", 0.5, 0.5, 0.7916], ["Ag", "1a", 0, 0, 0.6963], ["Ga", "1b", 0, 0.5, 0.1956], ["Ga", "1c", 0.5, 0, 0.5955], ["Ga", "1d", 0.5, 0.5, 0.0923]], "relaxed_in": "r²SCAN", "before_relaxation": {"source": "a calculated one from the Alexandria database", "space_group": "Pmm2", "cell": {"a": 4.666, "b": 5.283, "c": 11.682}, "sites": [["Ba", "1a", 0, 0, 0], ["Ba", "1b", 0, 0.5, 0.4965], ["Ba", "1c", 0.5, 0, 0.2883], ["Ba", "1d", 0.5, 0.5, 0.7893], ["Ag", "1a", 0, 0, 0.6966], ["Ga", "1b", 0, 0.5, 0.1963], ["Ga", "1c", 0.5, 0, 0.5917], ["Ga", "1d", 0.5, 0.5, 0.0892]]}}, "values": {"formation_energy_eV_per_atom": -0.382, "energy_above_hull_meV_per_atom": 50, "cohesive_energy_eV_per_atom": 2.82, "band_gap_eV": 0.0, "states_at_fermi_level_per_eV_per_atom": 0.91, "unenhanced_sommerfeld_coefficient_mJ_per_K2_per_mol_of_atoms": 2.14, "density_g_per_cm3": 5.11, "volume_Å3_per_atom": 35.2, "magnetic_order": "ferromagnetic", "kind_of_order_is_decided_in_this_method": false, "net_moment_μB_per_formula_unit": 0.58, "dimensions_of_bonding": 3, "is_polar": true, "nearest_neighbours_Å": {"Ag–Ga": 2.59, "Ga–Ga": 2.6, "Ba–Ga": 3.45}, "neighbours": {"Ba1": "6 Ga (2 at 3.47 and 4 at 3.67 Å), 1 Ag at 3.49 Å and 6 Ba (2 at 4.05 and 4 at 4.25 Å)", "Ba2": "5 Ga (1 at 3.47 and 4 at 3.69 Å), 2 Ag at 3.50 Å and 6 Ba (2 at 4.09 and 4 at 4.25 Å)", "Ba3": "7 Ga (2 at 3.49, 1 at 3.51 and 4 at 3.68 Å) and 6 Ba (2 at 4.05 and 4 at 4.25 Å)", "Ba4": "3 Ga (1 at 3.45 and 2 at 3.48 Å), 4 Ag at 3.68 Å and 6 Ba (2 at 4.09 and 4 at 4.25 Å)", "Ag": "2 Ga at 2.59 Å (127° apart) and 7 Ba (1 at 3.49, 2 at 3.50 and 4 at 3.68 Å)", "Ga1 and Ga3": "2 Ga at 2.60 Å (126° apart) and 7 Ba at 3.45 to 3.68 Å", "Ga2": "2 Ag at 2.59 Å (127° apart) and 7 Ba (2 at 3.48, 1 at 3.51 and 4 at 3.69 Å)"}, "lowest_mixture_of_other_formulas": [{"formula": "Ba8Ga7", "space_group": "P2_13", "share_of_atoms": 0.433, "formation_energy_eV_per_atom": -0.468, "structure_is_from": "the Materials Project"}, {"formula": "Ba5Ga6", "space_group": "P6_3/mcm", "share_of_atoms": 0.317, "formation_energy_eV_per_atom": -0.515, "structure_is_from": "the Materials Project"}, {"formula": "BaAg", "space_group": "Pnma", "share_of_atoms": 0.25, "formation_energy_eV_per_atom": -0.267, "structure_is_from": "the Materials Project"}], "energy_above_that_mixture_meV_per_atom": 50}, "notes_on_the_results": {"notes": ["The magnetic order is undecided, since a rougher run with opposed spins, which are slight within the atomic spheres, ended near or below parallel spins and wasn't followed up. DFT often gives a metal weak moments that the real one lacks, so this one's may not be real."]}, "run_times": {"relaxation_and_ground_state": ["The learned potential PET-MAD, first guess at the structure, which DFT may not use (8 atoms): 11 s on 4 vCPUs (AMD EPYC).", "r²SCAN single point, 9 runs (8 atoms): from 11 s (120 k-points, light settings) to 46 s (150 k-points, spin-polarised, light settings) on 4 vCPUs (AMD EPYC), summing to 4.9 min.", "r²SCAN single point, 2 runs (16 atoms, spin-polarised, light settings): 41 s (60 k-points) and 48 s (75 k-points) on 16 vCPUs (AMD EPYC).", "r²SCAN relaxation, 2 runs (8 atoms, spin-polarised): 38 s (144 k-points, 6 steps) and 83 s (336 k-points, 5 steps) on 16 vCPUs (AMD EPYC).", "r²SCAN single point with band energies (8 atoms, 336 k-points, bands at 158 k-points, spin-polarised): 50 s on 16 vCPUs (AMD EPYC).", "Together these used 90 vCPU-minutes."]}}